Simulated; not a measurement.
{"material": "amorphous Ti₀.₇Mg₀.₃O₁.₇ on In₂AsP", "family": "amorphous insulators on silicon, germanium and other cubic channels", "design": {"channel": "In2AsP", "host": "Ti", "guest": "Mg", "share": 0.3, "nitrogen": 0}, "what": "one periodic stack of amorphous Ti₀.₇Mg₀.₃O₁.₇ and In₂AsP(001), with two interfaces", "formula": "In48Mg17Ti40As20O109P20", "method": "A stack is periodic, with two abrupt interfaces on In₂AsP(001), and has no native oxide, interlayer, hydrogen or fixed charge. Both of the channel's faces end in In. The insulator has just enough extra anions to take the electrons of the faces' cut bonds. The channel is an unstrained, ordered cell of eight atoms, and not a random alloy. The insulator was melted and quenched between the faces by the learned potential PET-MAD, with every mass set to 25 u, under restraints that keep the channel whole, its back bonds free of anions, the anions apart and the film unpolarised. Then r²SCAN relaxed it for up to about eight steps at one k-point, with the channel's inner planes held, and lined up the two sides by the potentials at their atoms. The insulator's edges are medians over 6 cells of the glass alone, which PET-MAD quenched and r²SCAN relaxed. They are from PBE0 with 1/ε∞ of exact exchange, in one snapshot of PET-MAD's zero-point and 300 K vibrations. The channel's edges are HSE06's at r²SCAN's lattice, with the valence edge raised as spin–orbit coupling raises r²SCAN's. The code is our DFT code, but for the channel's lattice and spin–orbit shift and the glass's ε∞, which are VASP's.", "check_against_measurements": {"summary": "This method failed its check, against internal photoemission from one group on 12 channels and photoemission from seven groups on silicon. Between channels, a change in the insulator's conduction edge over the channel's valence edge was 0.68 eV off (root mean square), where 0.5 was allowed and predicting no change gives 0.70. A change of insulator was 0.69 eV off for electrons, against 0.64, and 0.87 for holes, against 0.92. Without silica, both were about twice as far off as predicting no change. Against internal photoemission, the conduction edges of insulators other than silica lay 0.5 eV too low on silicon, on average, and 0.5 eV too high on germanium. Barriers for holes were 0.7 eV too high on average, and Al₂O₃'s and HfO₂'s on silicon 0.9 to 2.3 eV too high. Nine of the alloy channels weren't compared, SiGe among them. The channel's gap, which the barrier for electrons subtracts, is unchecked, as are the density, the permittivity and the bonds.", "properties": {}}, "caveats": ["The potential feels no long-range field, and it sets where the ions near the interface end up, and so the interface's dipole. Melting eight pairs again in r²SCAN moved their mean barriers by up to 0.7 eV, and the standard errors leave that out.", "A stack has a gap if r²SCAN gives it over 0.3 eV at its one k-point. The others are averaged in, and the mean is unsound if they are the majority.", "By our own rule, a cell is partly crystallised if its cations' strongest Bragg peak is over half a perfect crystal's. Glassy ones have 0.15 to 0.4 of it, and some lie between.", "The hybrid's gaps of these glasses can miss those of real films by about 2 eV either way. Silica's is 9.9 eV against a measured 8.9 (Afanas'ev and Stesmans, 2000)."], "this_stack": {"electron_barrier_ev": 2.117, "hole_barrier_ev": 2.109, "r2scan_gap_at_one_k_point_ev": 1.432}, "mean_of_all_stacks": {"electron_barrier_ev": 2.041, "hole_barrier_ev": 2.195, "percent_with_a_gap": 100.0}, "partly_crystallised": false, "strongest_bragg_peak_of_the_cations": 0.142, "mean_atom_of_the_channel_faces": {"bonds_to_insulator_anions": 2.375, "bonds_to_insulator_cations": 0.438, "bonds_along_the_face": 0.0, "share_with_under_four_bonds": 0.0}, "largest_force_left_ev_angstrom": 0.326, "quench_ps": 14.1, "structure_from_learned_potential": {"lattice_angstrom": [[12.012, 0.0, 0.0], [0.0, 12.012, 0.0], [0.0, 0.0, 31.741]], "sites_fractional": [["In", 0.9666, 0.9715, 0.4739], ["In", 0.2482, 0.2703, 0.4896], ["In", 0.9737, 0.4685, 0.4737], ["In", 0.2782, 0.7734, 0.478], ["In", 0.5142, 0.0148, 0.4664], ["In", 0.7392, 0.2333, 0.4623], ["In", 0.512, 0.4964, 0.4717], ["In", 0.7215, 0.7737, 0.4774], ["P", 0.1289, 0.3757, 0.4313], ["As", 0.3593, 0.1341, 0.4312], ["P", 0.1276, 0.8737, 0.4329], ["As", 0.3723, 0.6218, 0.4291], ["P", 0.6287, 0.3765, 0.4227], ["As", 0.8828, 0.1154, 0.4198], ["P", 0.6221, 0.8795, 0.4199], ["As", 0.8646, 0.6278, 0.4329], ["In", 0.0127, 0.2533, 0.3789], ["In", 0.2447, 0.0021, 0.3811], ["In", 0.0037, 0.7447, 0.3825], ["In", 0.2438, 0.5002, 0.38], ["In", 0.4963, 0.2465, 0.3802], ["In", 0.7456, 0.9991, 0.3748], ["In", 0.4999, 0.7447, 0.3787], ["In", 0.7511, 0.5053, 0.3783], ["P", 0.125, 0.125, 0.3311], ["As", 0.375, 0.375, 0.3311], ["P", 0.125, 0.625, 0.3311], ["As", 0.375, 0.875, 0.3311], ["P", 0.625, 0.125, 0.3311], ["As", 0.875, 0.375, 0.3311], ["P", 0.625, 0.625, 0.3311], ["As", 0.875, 0.875, 0.3311], ["In", 0.004, 0.0, 0.2838], ["In", 0.246, 0.25, 0.2838], ["In", 0.004, 0.5, 0.2838], ["In", 0.246, 0.75, 0.2838], ["In", 0.504, 0.0, 0.2838], ["In", 0.746, 0.25, 0.2838], ["In", 0.504, 0.5, 0.2838], ["In", 0.746, 0.75, 0.2838], ["P", 0.125, 0.375, 0.2365], ["As", 0.375, 0.125, 0.2365], ["P", 0.125, 0.875, 0.2365], ["As", 0.375, 0.625, 0.2365], ["P", 0.625, 0.375, 0.2365], ["As", 0.875, 0.125, 0.2365], ["P", 0.625, 0.875, 0.2365], ["As", 0.875, 0.625, 0.2365], ["In", 0.004, 0.25, 0.1892], ["In", 0.246, 0.0, 0.1892], ["In", 0.004, 0.75, 0.1892], ["In", 0.246, 0.5, 0.1892], ["In", 0.504, 0.25, 0.1892], ["In", 0.746, 0.0, 0.1892], ["In", 0.504, 0.75, 0.1892], ["In", 0.746, 0.5, 0.1892], ["P", 0.125, 0.125, 0.1419], ["As", 0.375, 0.375, 0.1419], ["P", 0.125, 0.625, 0.1419], ["As", 0.375, 0.875, 0.1419], ["P", 0.625, 0.125, 0.1419], ["As", 0.875, 0.375, 0.1419], ["P", 0.625, 0.625, 0.1419], ["As", 0.875, 0.875, 0.1419], ["In", 0.011, 0.996, 0.0979], ["In", 0.2522, 0.2484, 0.0936], ["In", 0.9996, 0.5044, 0.0933], ["In", 0.2547, 0.7419, 0.0939], ["In", 0.5069, 0.9969, 0.0956], ["In", 0.7474, 0.255, 0.0941], ["In", 0.5094, 0.4976, 0.0949], ["In", 0.7468, 0.7433, 0.0924], ["P", 0.1349, 0.3834, 0.0477], ["As", 0.3926, 0.1269, 0.0451], ["P", 0.1239, 0.8692, 0.0514], ["As", 0.4063, 0.6362, 0.046], ["P", 0.6329, 0.3828, 0.0454], ["As", 0.9014, 0.1385, 0.0523], ["P", 0.619, 0.8707, 0.0467], ["As", 0.8747, 0.6245, 0.0416], ["In", 0.0462, 0.234, 0.001], ["In", 0.2594, 0.985, 0.0079], ["In", 0.9847, 0.7863, 0.997], ["In", 0.2636, 0.5136, 0.0073], ["In", 0.5434, 0.2343, 0.9995], ["In", 0.7585, 0.0071, 0.0186], ["In", 0.52, 0.7588, 0.9817], ["In", 0.752, 0.4929, 0.9891], ["O", 0.8463, 0.8516, 0.6831], ["O", 0.0881, 0.2794, 0.9393], ["O", 0.4074, 0.0403, 0.6537], ["O", 0.0576, 0.9223, 0.8346], ["O", 0.8904, 0.065, 0.5263], ["O", 0.269, 0.5409, 0.881], ["O", 0.831, 0.0175, 0.8375], ["O", 0.7271, 0.2639, 0.5577], ["O", 0.0655, 0.7268, 0.8753], ["O", 0.1017, 0.1788, 0.5086], ["O", 0.2187, 0.2404, 0.7207], ["Mg", 0.5891, 0.5132, 0.8259], ["Mg", 0.5377, 0.332, 0.765], ["O", 0.4858, 0.5334, 0.6756], ["O", 0.0649, 0.8436, 0.694], ["Mg", 0.3418, 0.2031, 0.843], ["Ti", 0.5631, 0.2954, 0.8796], ["Mg", 0.0435, 0.7732, 0.8106], ["Ti", 0.7726, 0.3311, 0.826], ["Ti", 0.1625, 0.9423, 0.7115], ["Ti", 0.6518, 0.2242, 0.6039], ["O", 0.897, 0.6535, 0.6588], ["Mg", 0.8006, 0.7031, 0.7063], ["O", 0.8422, 0.9267, 0.766], ["O", 0.3368, 0.6832, 0.6296], ["Ti", 0.8283, 0.3894, 0.551], ["O", 0.4072, 0.673, 0.936], ["Mg", 0.948, 0.0798, 0.8751], ["O", 0.0247, 0.1442, 0.8196], ["Ti", 0.703, 0.6687, 0.8987], ["Mg", 0.2328, 0.6827, 0.8526], ["O", 0.664, 0.5755, 0.9424], ["O", 0.6459, 0.8965, 0.821], ["Ti", 0.5083, 0.7892, 0.8282], ["O", 0.8878, 0.1723, 0.922], ["O", 0.6565, 0.103, 0.4879], ["Ti", 0.0269, 0.3089, 0.8044], ["O", 0.5094, 0.6948, 0.5707], ["Mg", 0.188, 0.4062, 0.9104], ["O", 0.5802, 0.2817, 0.9381], ["O", 0.512, 0.5154, 0.771], ["Ti", 0.0828, 0.1842, 0.7116], ["O", 0.7826, 0.8048, 0.8779], ["O", 0.5759, 0.3349, 0.6431], ["O", 0.6585, 0.7238, 0.7301], ["O", 0.0688, 0.0564, 0.7471], ["O", 0.8174, 0.4303, 0.6054], ["O", 0.0029, 0.6787, 0.5565], ["O", 0.7607, 0.4843, 0.811], ["O", 0.6961, 0.1482, 0.9868], ["Ti", 0.2164, 0.6131, 0.6777], ["O", 0.107, 0.6856, 0.6334], ["O", 0.2439, 0.8725, 0.6174], ["Ti", 0.3927, 0.529, 0.9111], ["O", 0.6094, 0.3429, 0.8221], ["Ti", 0.9718, 0.6172, 0.9015], ["O", 0.2679, 0.4812, 0.6662], ["Mg", 0.2433, 0.4097, 0.6078], ["Ti", 0.1334, 0.0234, 0.8044], ["O", 0.8455, 0.3952, 0.6864], ["O", 0.6251, 0.5618, 0.6123], ["O", 0.701, 0.0178, 0.9143], ["O", 0.5314, 0.4764, 0.5374], ["O", 0.6298, 0.0774, 0.5948], ["Ti", 0.0716, 0.8838, 0.899], ["O", 0.6017, 0.6672, 0.8534], ["O", 0.46, 0.9061, 0.5944], ["O", 0.2575, 0.2593, 0.8912], ["O", 0.1781, 0.3097, 0.8059], ["O", 0.0077, 0.486, 0.7985], ["O", 0.8303, 0.5905, 0.8814], ["Mg", 0.7014, 0.4485, 0.6485], ["O", 0.4958, 0.4458, 0.8799], ["Ti", 0.0419, 0.5484, 0.585], ["Ti", 0.7851, 0.259, 0.7083], ["O", 0.8833, 0.3054, 0.4969], ["Ti", 0.5082, 0.8382, 0.5444], ["Ti", 0.4381, 0.3799, 0.6587], ["O", 0.8106, 0.2463, 0.7835], ["O", 0.1004, 0.5782, 0.7112], ["O", 0.3254, 0.4426, 0.9514], ["O", 0.6545, 0.7914, 0.9393], ["O", 0.1731, 0.1202, 0.9829], ["O", 0.8188, 0.3554, 0.9558], ["Ti", 0.3781, 0.8794, 0.6487], ["Ti", 0.2223, 0.7372, 0.5945], ["O", 0.4173, 0.3406, 0.4918], ["O", 0.4982, 0.1654, 0.8654], ["O", 0.1836, 0.5436, 0.5785], ["O", 0.6544, 0.2908, 0.7245], ["Mg", 0.9484, 0.3424, 0.9126], ["O", 0.0083, 0.2296, 0.6649], ["O", 0.0062, 0.2785, 0.7488], ["O", 0.9357, 0.6826, 0.9488], ["Mg", 0.3019, 0.7768, 0.7646], ["O", 0.0248, 0.446, 0.6323], ["Ti", 0.4324, 0.3559, 0.5496], ["Ti", 0.2894, 0.1285, 0.642], ["Ti", 0.9666, 0.1957, 0.5285], ["O", 0.7698, 0.2323, 0.6466], ["O", 0.4949, 0.7988, 0.671], ["O", 0.399, 0.2621, 0.7905], ["Ti", 0.7895, 0.9642, 0.7148], ["O", 0.4321, 0.8434, 0.4946], ["Mg", 0.7148, 0.0364, 0.5389], ["Ti", 0.9706, 0.7824, 0.6517], ["O", 0.9314, 0.8522, 0.6028], ["O", 0.7467, 0.4894, 0.5257], ["O", 0.2519, 0.8327, 0.8906], ["O", 0.649, 0.8804, 0.5304], ["O", 0.2703, 0.0521, 0.8335], ["Mg", 0.1415, 0.5529, 0.7695], ["O", 0.6406, 0.9566, 0.7172], ["O", 0.498, 0.2344, 0.5764], ["O", 0.9484, 0.2623, 0.5801], ["Ti", 0.8897, 0.773, 0.556], ["O", 0.1096, 0.0468, 0.8974], ["Mg", 0.5997, 0.0229, 0.8641], ["Ti", 0.3283, 0.9637, 0.8781], ["O", 0.8393, 0.1097, 0.718], ["Ti", 0.7763, 0.8959, 0.9262], ["Ti", 0.2636, 0.7616, 0.9485], ["O", 0.9214, 0.3287, 0.8503], ["Ti", 0.5604, 0.8259, 0.7224], ["O", 0.3835, 0.7201, 0.8337], ["O", 0.8877, 0.7276, 0.8069], ["O", 0.1224, 0.8507, 0.9534], ["O", 0.4114, 0.4615, 0.6038], ["O", 0.8759, 0.8417, 0.503], ["O", 0.3535, 0.8502, 0.9811], ["O", 0.039, 0.4841, 0.9094], ["O", 0.473, 0.0292, 0.5306], ["Ti", 0.9237, 0.3237, 0.6337], ["Ti", 0.7544, 0.2199, 0.9374], ["O", 0.2998, 0.8799, 0.7007], ["Ti", 0.6455, 0.594, 0.55], ["O", 0.1975, 0.9121, 0.7701], ["O", 0.9349, 0.9258, 0.9085], ["O", 0.6098, 0.6503, 0.4966], ["O", 0.2403, 0.753, 0.5398], ["O", 0.3208, 0.6542, 0.7209], ["Ti", 0.2875, 0.3232, 0.7616], ["Mg", 0.9584, 0.5213, 0.6898], ["O", 0.2792, 0.3354, 0.5526], ["Ti", 0.4763, 0.5986, 0.6188], ["O", 0.9788, 0.4622, 0.5406], ["O", 0.7644, 0.6934, 0.5604], ["O", 0.3065, 0.1042, 0.5875], ["O", 0.7185, 0.2605, 0.8791], ["O", 0.2839, 0.4747, 0.7641], ["Ti", 0.7936, 0.8789, 0.8218], ["Mg", 0.8907, 0.0946, 0.7813], ["O", 0.4191, 0.3647, 0.7182], ["O", 0.1688, 0.0683, 0.6741], ["O", 0.1749, 0.6932, 0.7957], ["O", 0.3253, 0.2791, 0.6426], ["Ti", 0.8787, 0.5741, 0.7938], ["O", 0.8444, 0.8935, 0.981], ["O", 0.3228, 0.0512, 0.9229], ["Ti", 0.4107, 0.5265, 0.7312], ["O", 0.4688, 0.9149, 0.8656], ["Ti", 0.1908, 0.1529, 0.9239], ["Ti", 0.4605, 0.0676, 0.5823], ["O", 0.1965, 0.6521, 0.9752], ["O", 0.4693, 0.818, 0.7711], ["O", 0.8668, 0.5834, 0.7389]]}, "structure_after_r2scan": {"lattice_angstrom": [[12.012, 0.0, 0.0], [0.0, 12.012, 0.0], [0.0, 0.0, 31.741]], "sites_fractional": [["In", 0.9593, 0.9738, 0.4739], ["In", 0.2386, 0.2694, 0.4884], ["In", 0.9619, 0.4664, 0.4757], ["In", 0.2726, 0.7681, 0.4708], ["In", 0.505, 0.0125, 0.4655], ["In", 0.7335, 0.2312, 0.4601], ["In", 0.5045, 0.4939, 0.4714], ["In", 0.7168, 0.7728, 0.478], ["P", 0.1209, 0.379, 0.432], ["As", 0.3532, 0.1352, 0.4302], ["P", 0.1209, 0.8766, 0.4312], ["As", 0.3733, 0.6188, 0.4254], ["P", 0.6241, 0.3773, 0.4221], ["As", 0.8802, 0.1153, 0.4188], ["P", 0.6185, 0.8788, 0.4201], ["As", 0.8602, 0.6278, 0.4337], ["In", 0.0116, 0.2529, 0.3793], ["In", 0.2428, 0.0014, 0.3805], ["In", 0.0002, 0.7431, 0.3826], ["In", 0.2402, 0.4971, 0.3796], ["In", 0.4939, 0.2447, 0.3803], ["In", 0.7429, 0.9969, 0.3751], ["In", 0.5006, 0.7446, 0.3779], ["In", 0.7499, 0.5048, 0.3786], ["P", 0.125, 0.125, 0.3311], ["As", 0.375, 0.375, 0.3311], ["P", 0.125, 0.625, 0.3311], ["As", 0.375, 0.875, 0.3311], ["P", 0.625, 0.125, 0.3311], ["As", 0.875, 0.375, 0.3311], ["P", 0.625, 0.625, 0.3311], ["As", 0.875, 0.875, 0.3311], ["In", 0.004, 0.0, 0.2838], ["In", 0.246, 0.25, 0.2838], ["In", 0.004, 0.5, 0.2838], ["In", 0.246, 0.75, 0.2838], ["In", 0.504, 0.0, 0.2838], ["In", 0.746, 0.25, 0.2838], ["In", 0.504, 0.5, 0.2838], ["In", 0.746, 0.75, 0.2838], ["P", 0.125, 0.375, 0.2365], ["As", 0.375, 0.125, 0.2365], ["P", 0.125, 0.875, 0.2365], ["As", 0.375, 0.625, 0.2365], ["P", 0.625, 0.375, 0.2365], ["As", 0.875, 0.125, 0.2365], ["P", 0.625, 0.875, 0.2365], ["As", 0.875, 0.625, 0.2365], ["In", 0.004, 0.25, 0.1892], ["In", 0.246, 0.0, 0.1892], ["In", 0.004, 0.75, 0.1892], ["In", 0.246, 0.5, 0.1892], ["In", 0.504, 0.25, 0.1892], ["In", 0.746, 0.0, 0.1892], ["In", 0.504, 0.75, 0.1892], ["In", 0.746, 0.5, 0.1892], ["P", 0.125, 0.125, 0.1419], ["As", 0.375, 0.375, 0.1419], ["P", 0.125, 0.625, 0.1419], ["As", 0.375, 0.875, 0.1419], ["P", 0.625, 0.125, 0.1419], ["As", 0.875, 0.375, 0.1419], ["P", 0.625, 0.625, 0.1419], ["As", 0.875, 0.875, 0.1419], ["In", 0.0089, 0.9968, 0.0971], ["In", 0.2512, 0.2474, 0.094], ["In", 0.9979, 0.5047, 0.0931], ["In", 0.2491, 0.747, 0.0929], ["In", 0.5074, 0.9947, 0.0946], ["In", 0.7474, 0.2533, 0.0937], ["In", 0.5086, 0.498, 0.0941], ["In", 0.7437, 0.7461, 0.0923], ["P", 0.1279, 0.3764, 0.0477], ["As", 0.3847, 0.1222, 0.0445], ["P", 0.1092, 0.8623, 0.0494], ["As", 0.3983, 0.6316, 0.044], ["P", 0.6287, 0.378, 0.0442], ["As", 0.8937, 0.1331, 0.0497], ["P", 0.6113, 0.8617, 0.0448], ["As", 0.8642, 0.6167, 0.0409], ["In", 0.0392, 0.2298, 0.9998], ["In", 0.2461, 0.982, 0.0093], ["In", 0.9642, 0.7685, 0.9927], ["In", 0.2519, 0.5073, 0.0065], ["In", 0.5351, 0.229, 0.9994], ["In", 0.7498, 1.0, 0.0173], ["In", 0.5205, 0.7173, 0.9786], ["In", 0.7386, 0.4902, 0.986], ["O", 0.8273, 0.8391, 0.6833], ["O", 0.0663, 0.2688, 0.9364], ["O", 0.4041, 0.0693, 0.6457], ["O", 0.0513, 0.8921, 0.8271], ["O", 0.8783, 0.0659, 0.5248], ["O", 0.2461, 0.5284, 0.8774], ["O", 0.8238, 0.0093, 0.8294], ["O", 0.7103, 0.2492, 0.5541], ["O", 0.0356, 0.7116, 0.8739], ["O", 0.089, 0.1814, 0.5073], ["O", 0.1814, 0.2367, 0.7196], ["Mg", 0.5587, 0.5019, 0.8242], ["Mg", 0.5007, 0.3213, 0.7631], ["O", 0.4656, 0.5231, 0.6754], ["O", 0.0543, 0.8227, 0.6914], ["Mg", 0.3216, 0.1824, 0.8415], ["Ti", 0.5403, 0.2865, 0.8779], ["Mg", 0.0076, 0.7336, 0.8111], ["Ti", 0.7404, 0.3196, 0.8215], ["Ti", 0.1563, 0.9239, 0.7044], ["Ti", 0.6329, 0.2191, 0.602], ["O", 0.869, 0.6395, 0.6571], ["Mg", 0.772, 0.6933, 0.7037], ["O", 0.776, 0.9211, 0.7601], ["O", 0.3069, 0.6714, 0.6138], ["Ti", 0.8019, 0.3827, 0.55], ["O", 0.3821, 0.6599, 0.9336], ["Mg", 0.9286, 0.0647, 0.8722], ["O", 0.02, 0.1217, 0.8181], ["Ti", 0.6738, 0.671, 0.8948], ["Mg", 0.2093, 0.6741, 0.8523], ["O", 0.6326, 0.5876, 0.947], ["O", 0.6133, 0.8981, 0.8211], ["Ti", 0.4845, 0.7854, 0.8225], ["O", 0.8657, 0.166, 0.9153], ["O", 0.6477, 0.1017, 0.484], ["Ti", 0.9961, 0.2658, 0.8022], ["O", 0.5037, 0.6994, 0.5706], ["Mg", 0.1627, 0.3947, 0.9073], ["O", 0.5625, 0.2689, 0.936], ["O", 0.4856, 0.5064, 0.7688], ["Ti", 0.0584, 0.1598, 0.7077], ["O", 0.7519, 0.7991, 0.8749], ["O", 0.5593, 0.3299, 0.6417], ["O", 0.6197, 0.7005, 0.7186], ["O", 0.0461, 0.0274, 0.7428], ["O", 0.7861, 0.416, 0.605], ["O", 0.0071, 0.6803, 0.5609], ["O", 0.7261, 0.4711, 0.8088], ["O", 0.6847, 0.1401, 0.9841], ["Ti", 0.1721, 0.6021, 0.6824], ["O", 0.078, 0.6611, 0.6364], ["O", 0.1998, 0.8416, 0.5991], ["Ti", 0.3669, 0.5175, 0.9093], ["O", 0.5777, 0.3289, 0.8187], ["Ti", 0.9401, 0.5993, 0.8961], ["O", 0.2367, 0.4819, 0.6655], ["Mg", 0.2288, 0.4073, 0.6074], ["Ti", 0.1203, 0.993, 0.7966], ["O", 0.8097, 0.3831, 0.6881], ["O", 0.6077, 0.5625, 0.6121], ["O", 0.6814, 0.0166, 0.91], ["O", 0.5083, 0.4864, 0.5375], ["O", 0.6102, 0.0744, 0.593], ["Ti", 0.048, 0.8663, 0.896], ["O", 0.5742, 0.6634, 0.8487], ["O", 0.4287, 0.9017, 0.5901], ["O", 0.2246, 0.2475, 0.8843], ["O", 0.1251, 0.3409, 0.7963], ["O", 0.9665, 0.5525, 0.81], ["O", 0.7909, 0.5832, 0.8773], ["Mg", 0.6766, 0.4469, 0.6489], ["O", 0.4763, 0.438, 0.8787], ["Ti", 0.0068, 0.5356, 0.5912], ["Ti", 0.7498, 0.247, 0.7095], ["O", 0.8723, 0.3068, 0.4965], ["Ti", 0.4993, 0.8375, 0.5418], ["Ti", 0.42, 0.373, 0.656], ["O", 0.7747, 0.2306, 0.7786], ["O", 0.0662, 0.5529, 0.7175], ["O", 0.2992, 0.4311, 0.9488], ["O", 0.6272, 0.7942, 0.9344], ["O", 0.1605, 0.1121, 0.9792], ["O", 0.7955, 0.3516, 0.9497], ["Ti", 0.3324, 0.8256, 0.628], ["Ti", 0.1751, 0.6999, 0.5789], ["O", 0.4051, 0.3463, 0.4911], ["O", 0.4747, 0.157, 0.8633], ["O", 0.1472, 0.5255, 0.579], ["O", 0.6148, 0.2722, 0.7225], ["Mg", 0.9255, 0.3274, 0.9079], ["O", 0.9808, 0.2117, 0.663], ["O", 0.9643, 0.2343, 0.747], ["O", 0.906, 0.6593, 0.9447], ["Mg", 0.2817, 0.7511, 0.7692], ["O", 0.987, 0.4359, 0.6364], ["Ti", 0.4148, 0.3611, 0.55], ["Ti", 0.2741, 0.1265, 0.6384], ["Ti", 0.9545, 0.1957, 0.5283], ["O", 0.7507, 0.2205, 0.6443], ["O", 0.4644, 0.7449, 0.6562], ["O", 0.3567, 0.2578, 0.7895], ["Ti", 0.743, 0.9492, 0.7067], ["O", 0.4176, 0.8417, 0.4942], ["Mg", 0.6989, 0.0441, 0.5376], ["Ti", 0.9498, 0.7672, 0.6516], ["O", 0.912, 0.8437, 0.6042], ["O", 0.717, 0.4803, 0.5247], ["O", 0.2251, 0.8165, 0.8902], ["O", 0.6388, 0.8851, 0.5281], ["O", 0.2492, 0.0337, 0.8288], ["Mg", 0.1088, 0.5289, 0.7776], ["O", 0.5953, 0.9246, 0.6997], ["O", 0.4799, 0.2357, 0.5745], ["O", 0.9311, 0.2613, 0.5796], ["Ti", 0.8841, 0.7679, 0.5554], ["O", 0.0895, 0.0285, 0.8948], ["Mg", 0.5649, 0.0137, 0.8653], ["Ti", 0.2981, 0.9486, 0.8753], ["O", 0.7952, 0.0929, 0.7115], ["Ti", 0.7525, 0.8925, 0.9234], ["Ti", 0.2434, 0.7515, 0.9487], ["O", 0.8958, 0.3176, 0.843], ["Ti", 0.5176, 0.7963, 0.7095], ["O", 0.3549, 0.7207, 0.8286], ["O", 0.8411, 0.7408, 0.8025], ["O", 0.0894, 0.8309, 0.9499], ["O", 0.3936, 0.4585, 0.6046], ["O", 0.8754, 0.839, 0.5032], ["O", 0.3237, 0.8462, 0.9786], ["O", 0.0113, 0.4694, 0.9036], ["O", 0.459, 0.0336, 0.5282], ["Ti", 0.8911, 0.306, 0.6341], ["Ti", 0.7338, 0.2128, 0.9343], ["O", 0.2857, 0.8707, 0.6804], ["Ti", 0.6258, 0.5949, 0.55], ["O", 0.2057, 0.9007, 0.7603], ["O", 0.9098, 0.913, 0.9013], ["O", 0.5948, 0.6595, 0.4975], ["O", 0.2191, 0.7067, 0.5269], ["O", 0.296, 0.6529, 0.7178], ["Ti", 0.255, 0.3247, 0.7578], ["Mg", 0.9237, 0.5081, 0.6922], ["O", 0.2643, 0.3363, 0.551], ["Ti", 0.4632, 0.6089, 0.6222], ["O", 0.9448, 0.4695, 0.5427], ["O", 0.7621, 0.6852, 0.5565], ["O", 0.2834, 0.1021, 0.5828], ["O", 0.6951, 0.2565, 0.8753], ["O", 0.2602, 0.4761, 0.7625], ["Ti", 0.7622, 0.8769, 0.818], ["Mg", 0.8572, 0.077, 0.7719], ["O", 0.3862, 0.359, 0.7165], ["O", 0.1544, 0.0567, 0.6719], ["O", 0.1518, 0.679, 0.7955], ["O", 0.3004, 0.28, 0.6404], ["Ti", 0.829, 0.5845, 0.7949], ["O", 0.8264, 0.886, 0.976], ["O", 0.3032, 0.0475, 0.9163], ["Ti", 0.384, 0.5217, 0.7289], ["O", 0.4381, 0.9053, 0.8625], ["Ti", 0.1685, 0.1403, 0.9201], ["Ti", 0.4373, 0.0702, 0.5809], ["O", 0.1752, 0.6416, 0.9762], ["O", 0.4514, 0.8018, 0.7646], ["O", 0.8322, 0.5777, 0.7391]]}, "definitions": "The barrier for holes is the channel's valence edge less the insulator's, and that for electrons is the insulator's conduction edge less the channel's. By our own rule, the glass's valence edge passes over one filled level for every 20 anions, which in oxides usually puts it 0.2 to 0.7 eV under the highest, and with nitrogen can put it further. Its conduction edge passes over up to as many empty levels that are spread over fewer than ten atoms.", "run_times": ["r²SCAN and HSE06 on the channel's crystal in our DFT code (8 atoms): 118 s on 16 vCPUs (AMD EPYC).", "melt, quench and vibrations of the glass with PET-MAD, 6 runs (108 atoms): 1,388 to 2,891 s each on 4 vCPUs (AMD EPYC, Intel Xeon).", "r²SCAN relaxation of the glass in our DFT code, 6 runs (108 atoms): 123 to 564 s each on 16 vCPUs (AMD EPYC).", "levels of the glass in our DFT code, once with HSE06 and twice with dielectric-dependent PBE0, 6 runs (108 atoms): 455 to 733 s each on 16 vCPUs (AMD EPYC, Intel Xeon).", "melt and quench of the insulator on the channel with PET-MAD, 10 runs (254 atoms): 602 to 1,450 s each on 16 vCPUs (AMD EPYC, Intel Xeon).", "r²SCAN relaxation of the stack in our DFT code, 10 runs (254 atoms): 423 to 854 s each on 16 vCPUs (AMD EPYC, Intel Xeon)."]}